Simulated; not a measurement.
{"formula": "Fe2TeO6", "space_group": "P4_2/mnm", "property": "altermagnetism and spin splitting", "method": {"name": "r²SCAN+U (U = 2.5 eV on Fe)", "program": "dft", "known_error": "Its classing of a given order agreed with a second analysis for all 137 antiferromagnets in our tests, so it is as sure as the calculated order and structure."}, "notes": ["The values leave out spin–orbit coupling.", "The remaining notes are on the crystal's structure and ground state.", "In our tests on oxides, the gap in r²SCAN with a U missed measured ones by 0.5 eV on average, and was about as often too wide as too narrow.", "r²SCAN+U can choose the wrong magnetic order, or give one to a crystal that really has none."], "structure": {"cell": {"a": 4.618, "c": 9.125}, "sites": [["Fe", "4e", 0, 0, 0.3348], ["Te", "2a", 0, 0, 0], ["O", "4f", 0.2961, 0.2961, 0], ["O", "8j", 0.3077, 0.3077, 0.3396]], "relaxed_in": "r²SCAN+U (U = 2.5 eV on Fe)", "starting_structure": "a measured one from the Crystallography Open Database"}, "values": {"is_altermagnet": false, "largest_spin_moment_within_a_sphere_μB": 4.02, "best_other_order_less_best_altermagnet_meV_per_magnetic_atom": -13}, "measured": ["Measured: ordered moment 4.2 μB (tetragonal, for Fe, neutron diffraction).", "Measured: ordered moment 4.35 μB (for Fe, roughly, at 3 K, by neutron diffraction, on a polycrystal)."], "ground_state": {"method": "r²SCAN+U", "program": "dft", "energy_above_hull_meV_per_atom": 0, "magnetic_order": "antiferromagnetic"}, "notes_on_the_results": {"notes": ["In the calculated order, spins are opposed in all of the Fe–Fe pairs at 3.01 Å and in all at 3.61 Å. The real crystal's pattern can be another.", "It isn't an altermagnet, since an inversion takes one spin's atoms to the other's, which makes the two spins' bands the same at every k-point. Of the orders that were searched, the best altermagnet lies 13 meV per Fe higher. That compares the best order of each sort on the structure and k-points of the search's rougher runs, and so leaves out what each gains by relaxing."]}}